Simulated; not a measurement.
{"formula": "C8H8Br2N4O2Re", "space_group": "C2/c", "property": "orbital make-up of the electronic states", "method": {"name": "r²SCAN+rVV10, with Löwdin's projections of the states", "program": "our DFT code", "known_error": "In our tests on 61 crystals, our DFT code and VASP agreed within 0.05 eV on a centre and 1 point on a share nine times in ten, but another choice of orbitals often changes a share by 10 to 60% of itself, and typically moves a centre by 0.1 eV, or by 0.3 for an early metal's d and 0.7 for a metal's p."}, "notes": ["Our DFT code projects the states on free atoms' orbitals, made orthogonal by Löwdin's method, and our own script averages over energy, so counts and shares are approximate.", "A shell's centre is the mean energy of the middle 80% of its filled states, over all its element's atoms, and its marks are the means around their 10% and 90% points. Its count includes its share of the bonds, so a formally empty shell has one too.", "Energies are from the valence-band top, and states are counted down to −12 eV. A shell may have gaps between its marks, so its centre is a mean and needn't be a level. Weight in a distant band can pull a mark far out, and the centre too.", "The shares of the highest filled and the lowest empty state are means over any states that are degenerate with them. Those within 0.3 eV can differ, since a flatter band nearby can outweigh that state.", "The rest of the states lies in shells that aren't named, such as most elements' outer s, or in no orbital, as between the atoms. Most metals' empty p shells aren't projected on, so their neighbours' counts and shares take in part of that weight.", "These states are calculated without spin–orbit coupling, which would split Br 4p and Re 5d.", "The remaining notes are on the crystal's structure and ground state.", "Without a U, the gap in r²SCAN+rVV10 of a compound with moments on an open d shell can be several times too narrow.", "The magnetic orders were compared without spin–orbit coupling, which is strong on Re, and can change which is lowest.", "r²SCAN+rVV10 can choose the wrong magnetic order, or give one to a crystal that really has none."], "caution": "Some of these results are doubtful; see the notes after them.", "structure": {"cell": {"a": 7.303, "b": 13.944, "c": 12.511, "beta": 88.79}, "sites": [["Re", "4e", 0, 0.1335, 0.25], ["C", "8f", 0.0912, 0.3357, 0.3663], ["C", "8f", 0.1281, 0.0296, 0.3126], ["C", "8f", 0.1753, 0.2604, 0.6439], ["C", "8f", 0.2326, 0.3803, 0.4156], ["O", "8f", 0.2, 0.0371, 0.8481], ["N", "8f", 0.1217, 0.1817, 0.5919], ["N", "8f", 0.1506, 0.2477, 0.3289], ["H", "8f", -0.0039, 0.172, 0.5602], ["H", "8f", 0.047, 0.36, 0.1443], ["H", "8f", 0.0876, 0.3212, 0.6591], ["H", "8f", 0.2425, 0.4498, 0.4529], ["Br", "8f", 0.2298, 0.1483, 0.0967]], "relaxed_in": "r²SCAN+rVV10", "starting_structure": "a measured one from the Crystallography Open Database"}, "values": {"filled_shells": {"Re 5d": {"electrons_per_atom": 5.5, "centre_eV": -2.9, "lower_mark_eV": -7.7, "upper_mark_eV": -0.3}, "C 2p": {"electrons_per_atom": 2.6, "centre_eV": -5.99, "lower_mark_eV": -10.5, "upper_mark_eV": -1.3}, "O 2p": {"electrons_per_atom": 4.5, "centre_eV": -6.54, "lower_mark_eV": -9.2, "upper_mark_eV": -3.2}, "N 2p": {"electrons_per_atom": 3.6, "centre_eV": -6.53, "lower_mark_eV": -11.3, "upper_mark_eV": -2.9}, "H 1s": {"electrons_per_atom": 0.6, "centre_eV": -7.96, "lower_mark_eV": -11.3, "upper_mark_eV": -5.8}, "Br 4p": {"electrons_per_atom": 5.4, "centre_eV": -2.61, "lower_mark_eV": -4.3, "upper_mark_eV": -1.1}}, "shares_within_0.3_eV_of_the_valence_band_top_percent": {"Re 5d": 44, "Br 4p": 34, "O 2p": 10, "C 2p": 9, "the rest": 2}, "shares_within_0.3_eV_of_the_conduction_band_bottom_percent": {"Re 5d": 57, "Br 4p": 18, "C 2p": 12, "O 2p": 10, "N 2p": 1, "H 1s": 1, "the rest": 2}, "shares_of_the_highest_filled_state_percent": {"Re 5d": 42, "Br 4p": 38, "O 2p": 10, "C 2p": 9, "the rest": 1}, "shares_of_the_lowest_empty_state_percent": {"Re 5d": 56, "Br 4p": 17, "C 2p": 14, "O 2p": 9, "N 2p": 1, "the rest": 2}, "other_spins_edge_below_the_valence_band_top_eV": 0.21, "other_spins_edge_above_the_conduction_band_bottom_eV": 2.86, "top_and_bottom_have_opposite_spins": false}, "ground_state": {"method": "r²SCAN+rVV10", "program": "our DFT code", "energy_above_hull_meV_per_atom": 230, "magnetic_order": "ferromagnetic", "kind_of_order_is_decided_in_this_method": false}, "notes_on_the_results": {"notes": ["What a shell has below the lowest energy that is counted, as in the 2s bands of N, O and F, is left out, so its count can be short. That limit may run through a band here, so the marks and centres of C 2p, N 2p and H 1s may depend on it.", "The remaining notes are on the crystal's structure and ground state.", "The magnetic order is undecided, since the lowest states are too close to rank with confidence. The spins lie 7.3 Å or more apart and hardly couple, so they would be paramagnetic at all but the lowest temperatures.", "The gap depends on the order: in r²SCAN+rVV10 and on the same k-points, another state, with opposed spins and no net moment, has a gap that is 0.09 eV wider."]}, "run_times": {"this_property": ["Our DFT code, r²SCAN+rVV10 single point with density of states (50 atoms, 75 k-points, 405-point k-mesh for the density of states, spin-polarised): 3.2 min on 16 vCPUs (AMD EPYC)."]}}